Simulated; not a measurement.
{"formula": "CaMnIn4Se8", "space_group": "R3m", "property": "altermagnetism and spin splitting", "method": {"name": "r²SCAN+rVV10", "program": "dft", "known_error": "Its classing of a given order agreed with a second analysis for all 137 antiferromagnets in our tests, so it is as sure as the calculated order and structure."}, "notes": ["The remaining notes are on the crystal's structure and ground state.", "r²SCAN+rVV10 can give a metal moments that are too large, or that the real one lacks, and can choose the wrong order."], "caution": "The crystal's structure or ground state is in some doubt; see the notes after the results.", "values": {"is_altermagnet": false, "largest_spin_moment_within_a_sphere_μB": 4.36}, "structure": {"cell": {"a": 8.131, "c": 19.661}, "sites": [["Ca", "3a", 0, 0, 0], ["Mn", "3a", 0, 0, 0.3769], ["In", "3a", 0, 0, 0.7615], ["In", "9b", 0.1617, 0.8383, 0.2156], ["Se", "3a", 0, 0, 0.1396], ["Se", "3a", 0, 0, 0.6246], ["Se", "9b", 0.1521, 0.8479, 0.466], ["Se", "9b", 0.1849, 0.8151, 0.9618]], "relaxed_in": "r²SCAN+rVV10", "starting_structure": "a calculated one from the Alexandria database"}, "ground_state": {"method": "r²SCAN+rVV10", "program": "dft", "energy_above_hull_meV_per_atom": 71, "magnetic_order": "antiferromagnetic"}, "notes_on_the_results": {"notes": ["In the calculated order, spins are opposed in 2/3 of the Mn–Mn pairs at 8.06 Å and in 2/3 at 8.13 Å. The real crystal's pattern can be another.", "It isn't an altermagnet, since a translation takes one spin's atoms to the other's, which makes the two spins' bands the same at every k-point. None of the orders that were searched is one.", "The remaining notes are on the crystal's structure and ground state.", "The ground state's bands, in r²SCAN+rVV10, touch or overlap only slightly, and that functional can close a real gap."]}}